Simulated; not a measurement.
{"formula": "KGd(SO4)2·H2O", "space_group": "P2_1/c", "property": "lattice thermal conductivity", "of": {"temperature_K": 300}, "method": {"name": "the phonons' Boltzmann equation with three-phonon, four-phonon and isotope scattering but none by spins, and wave-like tunnelling between branches, on forces from r²SCAN", "program": "The DFT code, phono3py 4.13 and FourPhonon 1.3, with our own scripts for the force constants", "known_error": "In our tests near 300 K, some in PBEsol, crystals that were too anharmonic for this method or had imaginary modes came out at 0.3 to 4 times the measured value."}, "notes": ["The crystal is taken as perfectly ordered, and any mixing of its elements on one kind of site, as in a solid solution, would usually lower the conductivity, and greatly if their masses differ widely.", "The forces are those of the ferromagnetic state that was calculated, at 0 K. Heat that the spins carry is left out, and so is their scattering of phonons. That scattering would lower the lattice's part, above all where the spins are disordered. In our test at 300 K, MnF₂, MnO and MnTe, and NiO and Fe₂O₃ with a U, came out at 0.7 to 1.4 times their measured conductivities, but Cr₂O₃ at 3.4 times.", "An element's sites are numbered in the order in which the structure lists them.", "Wavevectors q are in the reciprocal axes of the conventional cell.", "The remaining notes are on the crystal's structure and ground state.", "The gap in r²SCAN is typically 20 to 30% too narrow, by our tests.", "r²SCAN can choose the wrong magnetic order, or give one to a crystal that really has none."], "caution": "Some of these results are doubtful; see the notes after them.", "structure": {"cell": {"a": 10.18, "b": 8.283, "c": 10.354, "beta": 118.96}, "sites": [["K", "4e", 0.2075, 0.1702, 0.1853], ["Gd", "4e", 0.2546, 0.6421, 0.0407], ["H", "4e", 0.3201, 0.5136, 0.4783], ["H", "4e", 0.4381, 0.5502, 0.6381], ["S", "4e", 0.051, 0.635, 0.1835], ["S", "4e", 0.4932, 0.206, 0.5959], ["O", "4e", 0.0596, 0.7407, 0.5838], ["O", "4e", 0.0827, 0.7067, 0.3257], ["O", "4e", 0.102, 0.0657, 0.3839], ["O", "4e", 0.1626, 0.5099, 0.2014], ["O", "4e", 0.3356, 0.5762, 0.564], ["O", "4e", 0.3774, 0.6173, 0.8995], ["O", "4e", 0.4006, 0.0938, 0.6298], ["O", "4e", 0.4043, 0.2143, 0.9542], ["O", "4e", 0.4466, 0.6727, 0.283]], "relaxed_in": "r²SCAN", "starting_structure": "a calculated one from the Materials Project"}, "values": {"conductivity_W_per_m_K": null}, "ground_state": {"method": "r²SCAN", "program": "dft", "energy_above_hull_meV_per_atom": 0, "magnetic_order": "ferromagnetic", "kind_of_order_is_decided_in_this_method": false}, "notes_on_the_results": {"notes": ["The conductivity isn't settled, since the calculation gives its phonons a mean width of 48.3% of their frequencies, counting none as over 100%, which is too wide for the method, whose limit is 8%. That width may be the method's error, since the crystal has stiff bonds, with phonons up to 3669 cm⁻¹, and where such bonds swing, as in a molecular ion, this method can overstate four-phonon scattering. Without four-phonon scattering, whose calculated rates are unsure once they are so high, the mean width would be 7.3%. The fitted force constants give no imaginary phonon.", "The solution itself came to 1.39 W/(m K), as a mean over directions. That and the figures below may be far off, and count as no values. In our tests, crystals that were too anharmonic mostly came out at 0.4 to 0.9 times their measured conductivities, but CuI at 4 times. The force constants were fitted to the forces in 70 randomly displaced supercells, with Born charges found by perturbation theory with PBEsol, on the crystal as relaxed in that.", "By direction, the solution came to 1.25 W/(m K) along a, 1.07 along b and 1.46 along c, and its principal values are 1.07, 1.13 and 1.98. The lowest lies along b.", "The heat capacity is 2.07 MJ/(m³ K). In displacements as large as classical thermal motion's, the cubic forces are 15% of the harmonic ones. The strongest bonds set that figure, which says little of a loosely held atom. Over all the modes, most of which carry little heat, the phonons' widths are on average 48.3% of their frequencies, and would be 7.3% without four-phonon scattering. Four-phonon collisions make 69% of the scattering of those that carry the heat.", "Half of the heat is carried by phonons below 69 cm⁻¹, and nine tenths below 243, in a spectrum that reaches 3669 and whose widest gap runs from 1644 to 3596. Half is carried by free paths of over 0.21 nm, in modes that hold 2.6% of the heat capacity. Half is carried by phonons that are faster than 1.2 km/s, and half by those that live longer than 0.19 ps. These medians follow whichever modes still carry the heat, so more scattering can raise them.", "By frequency, in steps of 100 cm⁻¹ from zero, the shares of the heat are 59, 22, 13, 0, 0 and 0%, with 5% above 600. By branch, counted from the lowest at each wavevector, the first 6 carry 28, 6, 5, 2, 3 and 2%, and the other 174 together 54%.", "These are the 8 modes with the largest shares of the heat on this mesh of 45 wavevectors, each with its number of equivalent wavevectors, its frequency, speed and lifetime, and their joint share: branch 1 at q = (0, 1/5, 0), ×2, 16 cm⁻¹, 2.0 km/s, 4.6 ps, 16.9%; branch 1 at q = (0, 1/5, 1/3), ×4, 25 cm⁻¹, 1.7 km/s, 0.55 ps, 4.2%; branch 1 at q = (1/3, 1/5, 0), ×4, 32 cm⁻¹, 2.4 km/s, 0.23 ps, 3.3%; branch 2 at q = (1/3, 0, 0), ×2, 33 cm⁻¹, 2.4 km/s, 0.27 ps, 2.3%; branch 5 at q = (1/3, 0, −1/3), ×2, 52 cm⁻¹, 2.9 km/s, 0.15 ps, 2.2%; branch 3 at q = (0, 1/5, 0), ×2, 25 cm⁻¹, 2.7 km/s, 0.32 ps, 2.2%; branch 2 at q = (0, 0, 1/3), ×2, 30 cm⁻¹, 2.4 km/s, 0.22 ps, 2.0%; branch 1 at q = (1/3, 0, 0), ×2, 33 cm⁻¹, 2.3 km/s, 0.17 ps, 1.4%. The modes nearest Γ also stand for the longer waves that the mesh misses, so their shares, and those of the lowest frequencies, depend on the mesh. The four-phonon rates are sampled at random, so the lifetime and share of a mode that is scattered mostly that way can be far off.", "It would be 12% higher without four-phonon scattering, the same with one isotope of each element, and the same by relaxation times. Tunnelling between modes gives 98% of it, or 1.4 W/(m K), which is left out of the shares of the heat above. In grains of 100 nm, whose walls scatter every phonon, it is 1.39 W/(m K), or 100% as much. That includes 1.4 W/(m K) of tunnelling, which was calculated again with the walls' scattering added to the modes' widths. Of the heat in those grains, tunnelling aside, half is carried below 72 cm⁻¹ and nine tenths below 244, and the lowest three branches carry 38%. With tunnelling, the conductivity within such a grain is 1.25 W/(m K) along a, 1.07 along b and 1.46 along c. Tunnelling isn't calculated again for the mean values without four-phonon scattering and with one isotope of each element, but is held at 1.4 W/(m K).", "By the fitted force constants, the lowest optical mode at Γ is 22 cm⁻¹, with 66% of its kinetic energy on O (16% on O5 and 13% on O2) and 26% on Gd; and the lowest mode of the waves that double the cell, at q = (1/2, 0, 1/2), is 26 cm⁻¹, with 50% of its kinetic energy on O (13% on O5) and 32% on Gd. Under 40 cm⁻¹ the fit can be off by tens of cm⁻¹, and can hide a weak instability. A mode can be low because its atoms are heavy, so these shares needn't show which atom is held most loosely.", "At 300 K its phonons are strongly damped. Heat then also shifts their frequencies, which is left out, and can change the value by a third or more. The widths and the four-phonon share may be too high, and the conductivity too low, since the crystal has stiff bonds, with phonons up to 3669 cm⁻¹, and where such bonds swing, as in a molecular ion, this method can overstate four-phonon scattering. Hydrogen's zero-point motion is large, and its effect on the force constants is left out. In our test, r²SCAN gave LiH 1.5 times its measured conductivity, and NaH 3 times a pressed pellet's.", "In its harmonic spectrum, by frozen waves, a mode at Γ or on the zone's boundary is too soft, beside the calculation's noise, to be sure of its frequency or that it's real.", "The remaining notes are on the crystal's structure and ground state.", "The magnetic order is undecided, since the lowest states are too close to rank with confidence."]}, "run_times": {"this_property": ["Drawing of randomly displaced supercells: 9 s on 4 vCPUs (AMD EPYC).", "r²SCAN single point, 45 runs (spin-polarised): from 43 s (300 atoms, 1 k-point) to 3.8 min (300 atoms, 4 k-points) on 16 vCPUs, summing to 69 min.", "r²SCAN single point, 15 runs (spin-polarised): from 4 s (180 atoms, 2 k-points) to 6 s (300 atoms, 2 k-points) on one H100 GPU, summing to 80 s.", "r²SCAN single point, 14 runs (spin-polarised): from 90 s (240 atoms, 1 k-point) to 11 min (180 atoms, 2 k-points) on 4 vCPUs, summing to 48 min.", "PBEsol single point, 2 runs (60 atoms, spin-polarised): 22 s (60 k-points) and 25 s (16 k-points) on 16 vCPUs.", "PBEsol relaxation (60 atoms, 16 k-points, spin-polarised, 10 steps): 1.9 min on 4 vCPUs (Intel Xeon 6975P-C).", "PBEsol single point with band energies (60 atoms, 60 k-points, bands at 51 k-points, spin-polarised): 80 s on 16 vCPUs (Intel Xeon).", "PBEsol single point with band energies (60 atoms, 60 k-points, bands at 26 k-points, spin-polarised): 5 s on one H100 GPU.", "PBEsol DFPT permittivity and Born charges with their ground state (60 atoms, 16 k-points, further k-points of its own for the field's response, spin-polarised): 2.3 min on 16 vCPUs (Intel Xeon).", "phono3py and FourPhonon, phonon Boltzmann transport with three-phonon scattering and randomly sampled four-phonon processes, after a fit of force constants to given forces (60 atoms, 45 three-phonon q-points): 28 min on 32 vCPUs (Intel Xeon).", "Together these used 38 vCPU-hours and 85 s of an H100."]}}